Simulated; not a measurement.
{"formula": "BaP3", "space_group": "C2/m", "property": "point defect", "of": {"defect": "As on P's site", "site": ["P", "8j", 0.0839, 0.2669, 0.7095]}, "method": {"name": "r²SCAN+rVV10 supercell at one k-point, searched from several starting structures in PBEsol, corrected for its size, and set against HSE06's band edges", "program": "VASP 6.6.1, with our DFT code for the band edges and the permittivity, and pydefect 0.10.1 for the correction", "known_error": "This sort of defect wasn't checked systematically, but donors' levels deeper than 0.1 eV were 0.4 eV from measured ones on average, and anion vacancies' 0.6 eV; formation energies were 0.5 eV off for Schottky and Frenkel pairs, nearly all in halides, and a like calculation of neutral oxygen vacancies was 0.8 eV off."}, "notes": ["Charges from +2 to −2 were calculated, in a supercell of 48 atoms whose images lie 9.5 Å apart. There, at one mean-value k-point, away from Γ, VASP relaxed 14 defect structures with PBEsol, and then, with r²SCAN+rVV10, the best at each charge that the defect held. A relaxation stops, often at its first step in the second functional, once it is predicted to gain under 4 meV more in the first or 8 meV in the second, and that gain is counted. One that runs out of steps may have up to 50 meV left. The size correction (after Kumagai and Oba) uses a static permittivity of 12.2 to 15.1 by axis. Of two sites it is on the one that is lowest at a charge of 0, by 0.14 eV in PBEsol. Its other charges were started only there, and on another site its levels may differ."], "caution": "Some of these results are doubtful; see the notes after them.", "structure": {"cell": {"a": 11.673, "b": 7.664, "c": 4.764, "beta": 112.63}, "sites": [["Ba", "4i", 0.1729, 0, 0.3139], ["P", "4i", 0.4079, 0, 0.0194], ["P", "8j", 0.0839, 0.2669, 0.7095]], "relaxed_in": "r²SCAN+rVV10", "starting_structure": "a calculated one from the Materials Project"}, "values": {"host_band_gap_eV": 1.17, "stable_charges": [0], "transition_levels": [], "formation_energy_with_fermi_level_at_valence_band_top_eV": {"+2": 0.74, "+1": 0.32, "0": 0.09}, "formation_energy_with_fermi_level_in_mid_gap_eV": 0.09, "growth_for_these_energies": {"favours_the_defect": "most", "chemical_potentials_from_elements_at_0_K_eV": {"As": -0.04, "P": -0.11}, "in_equilibrium_with": ["solid BaAs₃ from the Materials Project"]}}, "ground_state": {"method": "r²SCAN+rVV10", "program": "our DFT code", "energy_above_hull_meV_per_atom": 0, "magnetic_order": "none"}, "notes_on_the_results": {"notes": ["Aligned by the mean electrostatic potential, HSE06's valence-band top lies 0.28 eV below r²SCAN+rVV10's, and its conduction-band bottom 0.18 eV above r²SCAN+rVV10's, whose gap is 0.71 eV with the supercell's settings. Unless it is said below, a deep level stays put while those edges move, so its depth changes by that edge's shift.", "The defect is neutral at every Fermi level, with no level in the gap. No positive state was found to be stable in the gap (though the crossing (+1/0) lies only 0.22 eV inside the valence band).", "At a charge of 0, it has 2 P at 2.32 Å, where P had 2 P at 2.19 Å.", "At a charge of +2 and +1, where it isn't stable, the last carriers may be the band's own, which only so small a cell holds near the defect. An electron that might trap itself beside it wasn't sought. Only the nearest neighbours are listed, so longer bonds may be left out.", "The remaining notes are on the crystal's structure and ground state.", "At its size, the gap in r²SCAN+rVV10 is typically 20 to 40% too narrow, by our tests, and can be under half the real one."]}, "run_times": {"this_property": ["Our DFT code, r²SCAN single point, 2 runs (8 atoms): 3 s (45 k-points) and 5 s (192 k-points) on 4 vCPUs (AMD EPYC).", "Our DFT code, r²SCAN single point with band energies (8 atoms, 120 k-points, bands at 188 k-points): 5 s on 16 vCPUs (AMD EPYC).", "Our DFT code, r²SCAN single point with band energies, 4 runs (8 atoms): from 4 s (120 k-points, bands at 17 k-points) to 5 s (96 k-points, bands at 4 k-points) on 4 vCPUs (AMD EPYC), summing to 19 s.", "Our DFT code, HSE06 single point with band energies (8 atoms, 90 k-points, bands at 4 k-points): 1.9 min on 16 vCPUs (Intel Xeon).", "Our DFT code, r²SCAN DFPT Γ-point phonons, permittivity and Born charges with their ground state (8 atoms, 120 k-points, further k-points of its own for the field's response): 40 s on 16 vCPUs (Intel Xeon).", "pydefect, finite-size charge corrections, 14 runs: 2 to 3 s each on 4 vCPUs, summing to 34 s.", "Its runs, timed or not, include those on the perfect crystal, and any on an element, but not those behind its hull of competing phases."]}}